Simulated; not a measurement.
{"formula": "Cs2VO(P2O7)", "space_group": "Pnma", "property": "refractive index and optical absorption", "method": {"name": "r²SCAN+U by independent particles, moved to HSE06's gap, without excitons, local fields, phonons or spin–orbit coupling", "program": "dft", "known_error": "We have no test on magnets, and in our tests on 54 other crystals with direct gaps over 1.2 eV, it missed the refractive index measured below the gap by 3% on average."}, "notes": ["In a magnet one shift for all transitions is crude, and those within an ion's own shell, which colour many such crystals, are missing.", "The onsets share the error of HSE06's gap. In our tests on seven magnetic oxides of Ti or V, HSE06's gap was 0.9 to 2.2 eV wider than the measured one.", "The remaining notes are on the crystal's structure and ground state.", "r²SCAN+U can choose the wrong magnetic order, or give one to a crystal that really has none.", "A U can give moments to a compound with one d electron that really has none, as it does the metal SrVO₃, and VO₂, whose ions really pair."], "caution": "Some of these results are doubtful; see the notes after them.", "structure": {"cell": {"a": 13.402, "b": 7.264, "c": 9.542}, "sites": [["Cs", "4c", 0.0946, 0.25, 0.1277], ["Cs", "4c", 0.3997, 0.25, 0.914], ["V", "4c", 0.2879, 0.25, 0.4805], ["P", "8d", 0.1592, 0.0468, 0.7284], ["O", "4c", 0.1636, 0.25, 0.7996], ["O", "4c", 0.3994, 0.25, 0.5396], ["O", "8d", 0.0538, 0.5127, 0.711], ["O", "8d", 0.2154, 0.0631, 0.5882], ["O", "8d", 0.2233, 0.566, 0.8292]], "relaxed_in": "r²SCAN+U (U = 1 eV on V)", "starting_structure": "a measured one from the Crystallography Open Database"}, "values": {"refractive_index_at_long_wavelengths": 1.61, "electronic_permittivity": 2.59, "refractive_index_at_589_nm": 1.62, "refractive_index_at_589_nm_by_polarisation": {"along a": 1.68, "along b": 1.59, "along c": 1.61}, "birefringence_at_long_wavelengths": 0.084, "birefringence_at_589_nm": 0.089, "abbe_number": 57, "onset_of_direct_absorption_at_1_per_μm_eV": 4.52, "onset_above_band_gap_eV": 0.12, "onset_of_direct_absorption_at_10_per_μm_eV": 6.86, "direct_absorption_at_589_nm_per_μm": 0, "efficiency_of_an_ideal_solar_cell_0.5_μm_thick_by_direct_absorption_percent": 0.0}, "ground_state": {"method": "r²SCAN+U", "program": "dft", "energy_above_hull_meV_per_atom": 0, "magnetic_order": "ferromagnetic", "kind_of_order_is_decided_in_this_method": false}, "notes_on_the_results": {"notes": ["Every transition is moved up by 1.71 eV, which makes the least direct gap 4.40 eV, as in HSE06. That is also its band gap.", "The transition across r²SCAN+U's least direct gap, at Γ, is forbidden or nearly so: its Kane energy 2|p|²/m is under 0.01 eV. The first transition at that point whose mean Kane energy is 1 eV or more lies 2.67 eV higher.", "Some polarisation reaches 1 per μm at 4.51 eV, but from 4.70 to 5.82 eV none does, and only at 5.99 eV do they all. By axis, it is first reached at 5.99 eV along a, 4.53 eV along b and 4.51 eV along c. In between, the strongest absorption falls back to 0.00 per μm, at 4.94 eV.", "Up to 11 eV, the mean ε₂, smoothed by 0.1 eV, has 5 peaks, of which the lowest in energy and the most prominent are 0.30 at 6.1 eV, 1.8 at 7.6 eV, 2.0 at 8.3 eV and 2.0 at 9.1 eV.", "A weaker band lies below the main absorption, and the onset at 1 per μm may be either's.", "The remaining notes are on the crystal's structure and ground state.", "The magnetic order is undecided, since the lowest states are too close to rank with confidence."]}, "run_times": {"this_property": ["HSE06 single point with band energies (52 atoms, 8 k-points, bands at 4 k-points, spin-polarised): 91 s on 32 vCPUs (AMD EPYC).", "r²SCAN+U single point with independent-particle optics (52 atoms, 48 k-points, 24-point k-mesh for the optics, 383 bands, k·p interpolation between the k-points, spin-polarised): 2.5 min on 16 vCPUs (AMD EPYC).", "r²SCAN+U single point with independent-particle optics (52 atoms, 48 k-points, 1 k-point for the optics, 109 empty bands, spin-polarised): 2.2 min on 16 vCPUs (AMD EPYC).", "Together these used 2.1 vCPU-hours."]}}